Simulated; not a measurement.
{"formula": "SiSeS", "space_group": "Cmmm", "property": "effective masses", "method": {"name": "r²SCAN+rVV10 without spin–orbit coupling or phonons, as the bare bands' conductivity masses, averaged over each edge's carriers at 300 K", "program": "The DFT code and BoltzTraP2 26.3.1", "known_error": "In our tests against HSE06 with spin–orbit coupling, r²SCAN's mean masses were 8% off for the electrons of 12 semiconductors and 13% off for the holes of nine, which were mostly too light."}, "notes": ["A carrier's mass is the harmonic mean over directions.", "The distance to the next band is the least at one k-point, among the states within 0.1 eV of the edge.", "Values are capped at 50 mₑ. A heavier mass is only rough, and the interpolation's noise can make it far too light.", "Coordinates of k are in the reciprocal axes of the conventional cell.", "The remaining notes are on the crystal's structure and ground state.", "The gap in r²SCAN+rVV10 is typically 20 to 30% too narrow, by our tests."], "values": {"electron_mass_mₑ": 0.34, "electron_masses_by_direction_mₑ": {"along c": 0.13, "along a": 1.9, "along b": 2.0}, "electron_density_of_states_mass_mₑ": 0.71, "effective_density_of_conduction_states_at_300_K_per_cm3": 1.5e+19, "conduction_bottom_at": "Γ", "distance_to_the_next_conduction_band_eV": 0.57, "hole_mass_mₑ": 1.3, "hole_masses_by_direction_mₑ": {"along c": 0.45, "along a": "over 50", "along b": "over 50"}, "hole_density_of_states_mass_mₑ": 5.7, "effective_density_of_valence_states_at_300_K_per_cm3": 3.4e+20, "valence_top_at": "near k = (0, 0.38, 0)", "distance_to_the_next_valence_band_eV": 0.28}, "structure": {"cell": {"a": 9.968, "b": 8.499, "c": 3.508}, "sites": [["Si", "4g", 0.139, 0, 0], ["Se", "4h", 0.2869, 0, 0.5], ["S", "4i", 0, 0.1907, 0]], "relaxed_in": "r²SCAN+rVV10", "starting_structure": "a calculated one from the Alexandria database"}, "ground_state": {"method": "r²SCAN+rVV10", "program": "dft", "energy_above_hull_meV_per_atom": 16, "magnetic_order": "none"}, "notes_on_the_results": {"notes": ["Holes, whose edge lies at a point near k = (0, 0.38, 0): 0.45 mₑ along c, 51 along a and 51 along b, with a harmonic mean of 1.32. Their density-of-states mass, with all bands and valleys, is 5.66 mₑ. At the edge's own wavevector, the next band lies 0.40 eV lower. Among the states within 0.1 eV of the edge, that vertical distance falls to about 0.28 eV."]}, "run_times": {"this_property": ["r²SCAN+rVV10 single point with band energies, 2 runs (6 atoms, 64 k-points): 6 s (bands at 1 k-point) and 9 s (bands at 72 k-points) on 4 vCPUs (AMD EPYC).", "r²SCAN+rVV10 single point with band energies, 5 runs (6 atoms, 64 k-points): from 6 s (bands at 251 k-points) to 10 s (bands at 320 k-points) on 16 vCPUs (AMD EPYC), summing to 36 s.", "BoltzTraP2, band interpolation and Boltzmann transport (6 atoms, 6 bands, 777 irreducible k-points): 40 s on 4 vCPUs (AMD EPYC).", "Together these used 13 vCPU-minutes."]}}